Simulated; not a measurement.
{"material": "amorphous Hf₇₅Al₁₉Si₆ oxide", "family": "amorphous high-κ oxides", "design": {"base": "Hf", "second": "Si", "second_percent": 6, "third": "Al", "third_percent": 19, "fourth": null, "fourth_percent": 0, "nitrogen": 0}, "nominal_atomic_percent": {"Al": 6.54, "Hf": 25.82, "O": 65.58, "Si": 2.07}, "method": "The learned potential PET-MAD-S 1.6 cooled 6 melts of about 99 atoms (starting temperature 4100 to 4500 K) at 91 to 290 K/ps, with its pressure corrected to DFT's, to 45% of their starting temperature, and then to 300 K in a few ps. r²SCAN+rVV10 then relaxed each glass's atoms and volume at 0 K. Springs kept the hot anions from pairing. So fast a quench leaves more disorder than a real glass has, and the composition may really crystallise or unmix. VASP then calculated the cells in r²SCAN+rVV10 at one k-point, without spin. A cell counts as relaxed if no force is over 0.15 eV/Å. A learned potential proposes how the ions follow a strain or a field, and directions in which it slides are pinned. That can leave one cell's modulus a fifth too high. The moduli are Voigt's averages, an upper bound. Neighbours are counted within 1.32 times the cation's usual distance to its three nearest anions, and their means are over the cations. The mean bond length averages each kind of bond's median. The formation energy is from the elements' crystals and molecules, whose runs had their own cutoff and k-meshes, with no correction. The electrons' responses are plain r²SCAN's. The spectrum is of independent electrons on a finer mesh, with the empty bands raised by HSE06's shift. Tauc's line is fitted where α is 30,000 to 200,000 per cm, and no gap is given where it ends well below the cells' lowest transitions. The index is at 633 nm, from ε∞ in a finite field, with that spectrum's dispersion.", "check_against_measurements": {"summary": "Against measurements on dense films and bulk glasses of oxides and oxynitrides, this method's mean error, and its root-mean-square error in a change, were: density 1% low and 5% (45 cases); Young's modulus 18% low and 21% (29 cases); index 1% high and 3% (34 cases); dielectric constant κ 3% low and 37% (76 cases); Tauc gap 13% low and 23% (31 cases, and 1 with no value). Over amorphous materials of all sorts, they were 1% high and 2% for 50 bond lengths, and 1% high and 13% for 53 coordination numbers. No formation energy or thermal conductivity was compared.", "properties": {"density": {"bar": "met", "least_change_taken_as_resolved": "12%"}, "Young's modulus": {"bar": "missed, with an error in a change of 21% (23% among films), against a bar of 11% and 64% for predicting no change", "least_change_taken_as_resolved": "26%"}, "refractive index": {"bar": "missed, with an error in a change of 4.1% among films, against a bar of 3.5% and 19% for predicting no change", "least_change_taken_as_resolved": "7%"}, "dielectric constant κ": {"bar": "missed, with an error in a change of 37% (45% among films), against a bar of 15% and 90% for predicting no change", "least_change_taken_as_resolved": "57%"}, "Tauc gap": {"bar": "missed, with an error in a change of 23%, against a bar of 9% and 39% for predicting no change", "least_change_taken_as_resolved": "26%"}, "mean bond length": {"bar": "missed, with an error in a change of 2.7% among films, against a bar of 2% and 22% for predicting no change", "least_change_taken_as_resolved": "4%"}, "mean coordination number": {"bar": "missed, with an error in a change of 13% (15% among films), against a bar of 10% and 69% for predicting no change", "least_change_taken_as_resolved": "17%"}}}, "density_g_per_cm3": {"mean": 8.135, "standard_error": 0.1, "cells": 6}, "youngs_modulus_gpa": {"mean": 144.954, "standard_error": 5.5, "cells": 5}, "refractive_index": {"mean": 1.997, "standard_error": 0.016, "cells": 4}, "static_dielectric_constant": {"mean": 15.768, "standard_error": 0.683, "cells": 4}, "tauc_gap_ev": {"mean": 5.533, "standard_error": 0.057, "cells": 4}, "mean_coordination": {"mean": 5.907, "standard_error": 0.065, "cells": 6}, "mean_bond_length_angstrom": {"mean": 2.045, "standard_error": 0.004, "cells": 6}, "formation_energy_ev_per_atom": {"mean": -3.573, "standard_error": 0.011, "cells": 6}, "reuss_lower_bound_on_youngs_modulus_gpa": 124.928, "neighbours": {"Al": {"O": {"number": 4.579, "median_distance_angstrom": 1.808}}, "Hf": {"O": {"number": 6.39, "median_distance_angstrom": 2.11}}, "O": {"Al": {"number": 0.445, "median_distance_angstrom": 1.808}, "Hf": {"number": 2.517, "median_distance_angstrom": 2.11}, "Si": {"number": 0.136, "median_distance_angstrom": 1.634}}, "Si": {"O": {"number": 4.077, "median_distance_angstrom": 1.634}}}, "spectrum": {"note": "Near and below the gap it includes the defect states that so fast a quench leaves.", "photon_energy_ev": [4.5, 5.0, 5.5, 6.0, 6.5, 7.0, 7.5, 8.0, 8.5], "epsilon_2": [0.0, 0.0, 0.033, 0.269, 0.995, 2.133, 3.411, 4.224, 4.57]}, "notes_on_the_results": {"remarks": ["1 of the 6 melts showed Bragg peaks at first, and ended amorphous only when cooled again, faster.", "Cell 5 gave no elastic constants. They came out unstable, which this method's noise can cause.", "HSE06's highest filled and lowest empty levels at Γ, which may be a defect's, lie 5.42, 5.37, 5.34, 5.13 eV apart in the cells. It puts the six levels on each side of the gap 1.13 eV further apart, on average, than r²SCAN does.", "Tauc's line is fitted to the cells' mean r²SCAN spectrum of independent electrons, raised by that much, where α is 30,000 to 200,000 cm⁻¹. α first reaches 10,000 cm⁻¹ at 5.70 eV and 100,000 cm⁻¹ at 6.40 eV.", "The cells' own indices are 2.024, 2.007, 2.006, 1.949, and those cells' mean density is 8.088 g/cm³."]}, "run_times": ["melt and quench on the learned potential PET-MAD-S 1.6 (with VASP's single points, to correct its pressure), 5 runs (96 to 104 atoms): 5,574 to 7,128 s each on 4 vCPUs (AMD EPYC).", "r²SCAN+rVV10 relaxation in VASP, 6 runs (96 to 104 atoms): 224 to 727 s each on 16 vCPUs (AMD EPYC, Intel Xeon).", "r²SCAN response to a field in VASP, 4 runs (96 to 104 atoms): 964 to 1,831 s each on 16 vCPUs (AMD EPYC, Intel Xeon).", "r²SCAN+rVV10 force constants in VASP, 4 runs (96 to 104 atoms): 486 to 741 s each on 16 vCPUs (AMD EPYC, Intel Xeon).", "r²SCAN+rVV10 elastic constants in VASP, 5 runs (96 to 104 atoms): 764 to 1,827 s each on 16 vCPUs (AMD EPYC, Intel Xeon).", "HSE06 levels in VASP, 4 runs (96 to 104 atoms): 253 to 365 s each on 16 vCPUs (AMD EPYC, Intel Xeon).", "r²SCAN optical spectrum in VASP, 4 runs (96 to 104 atoms): 489 to 596 s each on 16 vCPUs (AMD EPYC, Intel Xeon).", "melt and quench on the learned potential PET-MAD-S 1.6 (99 atoms): 4,615 s on 4 vCPUs (Intel Xeon).", "r²SCAN+rVV10 elastic constants in VASP, with no result: 1,323 s on 16 vCPUs (AMD EPYC)."]}